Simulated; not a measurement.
{"formula": "Ag2CdGeTe4", "space_group": "I-42m", "property": "spin–orbit splittings at the band edges", "method": {"name": "r²SCAN with spin–orbit coupling", "program": "dft", "known_error": "In our tests on 11 semiconductors with no atom heavier than tellurium, r²SCAN's split-off energies were typically 5% under the measured ones (in Carrier and Wei, arXiv:cond-mat/0403409), while its gaps are usually too narrow, and its spin splittings have had only one test against measurement (Sakano et al., arXiv:1205.3005)."}, "notes": ["The bands, and so the gap, were made self-consistent with spin–orbit coupling, with no atom moved.", "The remaining notes are on the crystal's structure and ground state.", "r²SCAN+rVV10 puts Cu's and Ag's filled d levels too high, so such a compound's gap is typically 0.6 to 1.1 eV too narrow, and can close."], "structure": {"cell": {"a": 6.323, "c": 12.663}, "sites": [["Ag", "4d", 0, 0.5, 0.25], ["Cd", "2a", 0, 0, 0], ["Ge", "2b", 0, 0, 0.5], ["Te", "8i", 0.2335, 0.2335, 0.3756]], "relaxed_in": "r²SCAN+rVV10", "starting_structure": "a calculated one from the Open Quantum Materials Database"}, "values": {"r²SCAN_gap_without_the_coupling_eV": 0.12, "r²SCAN_gap_with_the_coupling_eV": 0.0}, "ground_state": {"method": "r²SCAN+rVV10", "program": "dft", "energy_above_hull_meV_per_atom": 12, "magnetic_order": "none"}, "notes_on_the_results": {"notes": ["With the coupling any gap is under 0.05 eV in this functional, so there are no band edges to tell of.", "HSE06 with the coupling keeps a gap, of 0.31 eV."]}, "run_times": {"this_property": ["r²SCAN single point, 2 runs (8 atoms): 11 s (36 k-points) and 12 s (147 k-points) on 4 vCPUs (AMD EPYC).", "r²SCAN single point with band energies, 4 runs (8 atoms, 5×5×5 k-mesh): from 19 s (bands at 10 k-points) to 37 s (bands at 61 k-points) on 4 vCPUs (AMD EPYC), summing to 1.7 min.", "r²SCAN+SOC single point with band energies (8 atoms, 75 k-points, with a search for the band edges over many further k-points): 78 s on 16 vCPUs (AMD EPYC).", "Together these used 29 vCPU-minutes."]}}